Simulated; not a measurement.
{"capacitor": "A film of wurtzite Al₀.₆₇Sc₀.₃₃N (0001), 16 cation planes thick, at the polar bulk's lattice, between Ti-ended TiN(111) electrodes", "model": "It's a periodic stack at 0 K, which starts as one domain with abrupt, coherent interfaces, though the search may move their outermost anions. One slab of the electrode joins the film's top to the next image's bottom, which shorts the capacitor. The cell's area is 27.6 Å², each plane has 3 of the film's cations, and the electrodes are strained onto it. The alloy is one ordered arrangement, with the same composition in every layer, and its rarer cations in zigzag chains of neighbours across the film, so its gap can differ from a random alloy's. Unless a change is named, the film starts stoichiometric, in whole bilayers. Polarisation is counted from the flat, layered form's, so it points to the metal-polar face.", "method": "Plane-wave PAW DFT in VASP 6.6.1 at 520 eV, with 6 irreducible k-points, Gaussian smearing of 0.15 eV and no spin. For each face the learned potential PET-MAD proposed structures, from a basin-hopping search of the registry and the outermost atoms' places, at one orientation of the electrode. Where it found several low ones, they were ranked by three DFT steps each, in a film of 6 cation planes whose middle was held as in the bulk. The whole stack's atoms and its third cell vector were then relaxed in r²SCAN+rVV10, with PET-MAD proposing the steps. Every other method is a single point on that structure. A barrier is the distance from the Fermi level to the film's band edge, extrapolated to its outermost cations along the straight line of the electrostatic potential at its middle's atoms, whose slope is the field. In a polar (001) fluorite that line is fitted with a tail from each face, which falls to 31% a plane, so its field is the one that the middle would have without the faces' distortions. r²SCAN+rVV10's edges are those of a crystal that repeats the film's middle, on a Γ-centred mesh and without spin–orbit coupling. Each other method's edges are those, moved by its difference from r²SCAN+rVV10 in the bulk. r²SCAN+rVV10, PBEsol, LDA and RPBE, whose gaps are too small, are each self-consistent in the whole stack, as is TASK, whose gap is wider. The values with HSE06's edges keep r²SCAN+rVV10's potential and Fermi level in the stack. The polarisation is the Berry phase of the crystal that repeats the middle, and the displacement field adds the electrons' response to the film's field, by PBEsol's optical permittivity. A layer's offset is null where it lacks a fifth or more of the bulk's anions. A contact is a pair within 1.2 times the sum of its covalent radii, and isn't a bond where anions lie between two metals.", "known_errors": "These ideal interfaces miss our marks against measured ones, which are rough, oxidised and full of defects. Our 52 barriers with HSE06's edges are a mean of 0.6 eV (28%) off, counting three that we couldn't calculate as wholly wrong, and their changes between electrodes 0.47 eV (94%), with 71% of signs right. In GaN the Fermi level always came out too near the valence band, by up to 1.2 eV. In our own tests, HSE06 in the whole stack differed from its edges alone by a mean of 0.15 eV, and by up to 0.7 (25%). An electrode twice as thick moved two stacks' barriers by up to 0.07 eV (3%), and Quantum ESPRESSO matched VASP's PBEsol barriers to a mean of 0.01 eV (under 1%). The barriers' changes on switching also miss our mark. Eight are a mean of 0.7 eV (130%) from measured ones, which is worse than guessing no change. SrRuO₃'s screening length on BaTiO₃ is 2.1 and 3.4 times two measured ones. An electrode twice as thick moved two stacks' changes by 0.05 eV (14 and 10%). Faces of nearly the same energy can have very different barriers, and the search can miss a lower one. Between HfO₂, Hf₀.₅Zr₀.₅O₂ and ZrO₂ on one electrode, beyond the usual shift between those films, 30% of the barriers differed by over 0.25 eV (14% of their mean), and the worst by 2.5 eV, which can reverse the change on switching. So such a difference may come from the face that was found, and not from the film or electrode.", "numerical_checks": "The relaxation took 5 DFT points, and left a largest force of 0.022 eV/Å. A single point with spin ended with no moment over 0.05 µB. A finer k-mesh moves PBEsol's barriers by up to 0.016 eV (0.6% of its gap), and the voltage across the film from 0.981 to 1.003 V (by 2%).", "doubts": ["The electrode is strained by up to 5.6%."], "the_film's_bulk": {"lattice": "stress-free", "atoms_in_its_cell": 12, "that_cell's_r²SCAN+rVV10_edges_A": [5.636, 5.657, 4.96], "angles_deg": [90.0, 90.0, 119.9], "gaps_eV": {"r²SCAN+rVV10": 3.28, "PBEsol": 2.8, "LDA": 2.75, "RPBE": 2.94, "TASK": 3.93, "HSE06": 4.2}, "the_polar_phase's_r²SCAN+rVV10_polarisation_across_the_film_uC_per_cm2": 106.3, "its_PBEsol_optical_permittivity": 5.7}, "the_electrodes": {"crystal": "rock-salt TiN", "face": "Ti-ended TiN(111)", "r²SCAN+rVV10_bulk_a_b_c_A": [4.222, 4.222, 4.222], "principal_strains_to_fit_the_film_percent": [-5.1, -5.6], "atomic_planes": 7, "atoms_in_its_first_plane": {"Ti": 4}}, "on_switching": {"about": "The downward state is the upward one inverted. Each polarity has its own lowest interfaces, so these include any change in their bonding or registry, which a real electrode may not follow. The effective screening length is ε₀ times the barrier's change over the displacement field's, and is negative where that bonding outweighs the imperfect screening.", "either_electrode": {"electron_barrier_with_the_polarisation_pointing_away_less_towards_it_eV": {"r²SCAN+rVV10": -1.12, "PBEsol": -0.98, "LDA": -0.95, "RPBE": -1.02, "TASK": -1.22, "the_methods_agree_in_sign": "yes", "PBEsol_on_a_finer_k-mesh": -1.0}, "r²SCAN+rVV10_effective_screening_length_A": -0.044}}, "polarised_upwards": {"outcome": "It stays polar, with 103% of the bulk's polarisation across its middle.", "between_the_outermost_cation_planes_A": 37.31, "barriers_at_the_bottom_and_top_eV": {"HSE06's edges on r²SCAN+rVV10's line-up": {"for_electrons": [0.98, 2.1], "for_holes": [3.28, 2.16]}, "r²SCAN+rVV10": {"for_electrons": [0.64, 1.76], "for_holes": [2.7, 1.59]}, "PBEsol": {"for_electrons": [0.48, 1.46], "for_holes": [2.38, 1.39]}, "LDA": {"for_electrons": [0.46, 1.41], "for_holes": [2.35, 1.4]}, "RPBE": {"for_electrons": [0.56, 1.58], "for_holes": [2.44, 1.42]}, "TASK": {"for_electrons": [0.88, 2.1], "for_holes": [3.11, 1.89]}, "PBEsol_on_a_finer_k-mesh": {"for_electrons": [0.47, 1.47], "for_holes": [2.39, 1.39]}}, "upward_field_in_the_film_MV_per_cm": {"r²SCAN+rVV10": 3.0, "PBEsol": 2.6, "LDA": 2.5, "RPBE": 2.7, "TASK": 3.3}, "r²SCAN+rVV10_in_the_middle": {"upward_polarisation_of_its_structure_at_no_field_uC_per_cm2": 109.5, "upward_displacement_field_uC_per_cm2": 111.0, "strain_across_the_film_percent": 0.3}, "r²SCAN+rVV10_cation_planes_from_the_bottom": {"height_A": [0.0, 2.46, 4.95, 7.45, 9.94, 12.43, 14.92, 17.41, 19.9, 22.38, 24.87, 27.35, 29.84, 32.33, 34.81, 37.31], "cations'_offset_above_their_layer's_anions_A": [0.62, 0.51, 0.52, 0.52, 0.52, 0.52, 0.52, 0.52, 0.52, 0.52, 0.52, 0.52, 0.52, 0.52, 0.51, 0.55], "that_offset_in_the_bulk_A": [0.5, 0.5, 0.5, 0.5, 0.5, 0.5, 0.5, 0.5, 0.5, 0.5, 0.5, 0.5, 0.5, 0.5, 0.5, 0.5], "states_at_the_Fermi_level_per_eV_and_cation": [0.054, 0.0076, 0.00079, 8.9e-05, 1.5e-05, 2.2e-06, 4e-07, 7.7e-08, 1.4e-07, 6.9e-07, 5e-06, 2.7e-05, 0.00021, 0.0011, 0.0073, 0.025], "cations'_mean_Bader_charge_e": [2.14, 2.23, 2.23, 2.23, 2.23, 2.23, 2.23, 2.23, 2.23, 2.23, 2.23, 2.23, 2.23, 2.23, 2.23, 1.75]}, "r²SCAN+rVV10_interfaces": {"bottom": {"outermost_cations_to_the_electrode's_first_plane_A": 2.46, "that_plane's_buckling_A": 0.09, "outermost_non-metals'_heights_beyond_those_cations_A": {"N": [0.18, 0.82, 0.85]}, "contacts_from_the_film_to_the_electrode": [{"pair": "N–Ti", "per_nm2": 25.3, "shortest_and_mean_A": [2.23, 2.31]}, {"pair": "Al–Ti", "per_nm2": 14.5, "shortest_and_mean_A": [2.63, 2.86]}, {"pair": "Sc–Ti", "per_nm2": 14.5, "shortest_and_mean_A": [2.69, 3.18]}], "Bader_charge_of_the_electrode's_nearer_half_e_per_nm2": 5.86, "outermost_non-metals'_mean_Bader_charges_e": {"N": -2.18}, "search": "Of 192 structures relaxed on PET-MAD, no other was distinct and low enough to try in DFT."}, "top": {"outermost_cations_to_the_electrode's_first_plane_A": 2.6, "that_plane's_buckling_A": 0.22, "outermost_non-metals'_heights_beyond_those_cations_A": {"N": [-0.57, -0.57, -0.5]}, "contacts_from_the_film_to_the_electrode": [{"pair": "Sc–Ti", "per_nm2": 25.3, "shortest_and_mean_A": [2.78, 3.68]}, {"pair": "Al–Ti", "per_nm2": 21.7, "shortest_and_mean_A": [2.99, 3.01]}], "Bader_charge_of_the_electrode's_nearer_half_e_per_nm2": 0.01, "outermost_non-metals'_mean_Bader_charges_e": {"N": -2.23}, "search": "PET-MAD relaxed 192 structures, and DFT tried 4. In J/m² over the chosen one they had 0.00, 0.58, 0.59, 0.72 in r²SCAN+rVV10, roughly, and 0.00, 0.15, 0.19, 0.21 on PET-MAD."}}, "r²SCAN+rVV10_structure": {"formula": "N60Sc16Al32Ti16", "cell_A": [[5.636, 0.0, 0.0], [-2.818, 4.905, 0.0], [0.194, 0.016, 49.826]], "only_these_atoms_are_printed": "those from 0.7 Å inside the outermost cations' planes to 3.7 Å outside", "atoms_x_y_z_A": "N 4.55 1.63 -3.68; N 3.15 4.11 -3.67; N 0.32 4.07 -3.65; N 1.75 1.62 -3.64; Ti 1.73 4.90 -2.49; Ti 0.32 2.42 -2.48; Ti 3.16 2.51 -2.47; Ti -1.07 4.90 -2.40; N 1.71 3.12 -0.85; N 4.53 1.79 -0.82; N 1.97 0.00 -0.18; Al 2.78 1.67 -0.01; Al -0.04 3.24 0.00; Sc 5.53 0.00 0.01; N 0.10 3.09 36.74; N 2.92 1.81 36.74; N 5.44 0.00 36.81; Sc -0.90 4.90 37.27; Al -0.94 1.65 37.33; Al 1.88 3.26 37.33; Ti 1.97 4.90 39.83; Ti 3.32 2.43 39.88; Ti 0.52 2.48 39.88; Ti 1.94 0.00 40.05"}}, "run_times": ["r²SCAN+rVV10 relaxation of the film's bulk crystal in VASP (12 atoms): 1,844 s on 32 vCPUs (AMD EPYC).", "r²SCAN+rVV10, PBEsol, LDA, RPBE, TASK band edges of the film's bulk crystal in VASP (12 atoms): 82 s on 32 vCPUs (Intel Xeon).", "HSE06 band edges of the film's bulk crystal in VASP (12 atoms): 927 s on 32 vCPUs (AMD EPYC).", "r²SCAN+rVV10 Berry phases and PBEsol optical permittivity of the film's bulk crystal in VASP (12 atoms): 672 s on 32 vCPUs (AMD EPYC).", "r²SCAN+rVV10 relaxation of an electrode's bulk crystal in VASP (8 atoms): 752 s on 16 vCPUs (AMD EPYC).", "search for an interface's structure with the learned potential PET-MAD, 2 runs (52 atoms): 140 to 218 s each on 32 vCPUs (Intel Xeon).", "first relaxation of a capacitor with the learned potential PET-MAD, 5 runs (64 to 124 atoms): 14 to 17 s each on 8 vCPUs (AMD EPYC, Intel Xeon).", "r²SCAN+rVV10 relaxation of a capacitor in VASP, with steps from PET-MAD, 5 runs (64 to 124 atoms): 1,019 to 2,910 s each on 32 vCPUs (AMD EPYC, Intel Xeon).", "r²SCAN+rVV10 single point of a capacitor in VASP, with Bader charges by critic2 (124 atoms): 1,491 s on 32 vCPUs (AMD EPYC).", "PBEsol, LDA, RPBE single points of a capacitor in VASP (124 atoms): 1,697 s on 32 vCPUs (AMD EPYC).", "PBEsol single point of a capacitor in VASP (124 atoms): 1,453 s on 32 vCPUs (AMD EPYC).", "r²SCAN+rVV10 single point of a capacitor with spin in VASP (124 atoms): 3,337 s on 32 vCPUs (Intel Xeon).", "TASK single point of a capacitor in VASP (124 atoms): 1,330 s on 32 vCPUs (AMD EPYC).", "r²SCAN+rVV10 band edges and Berry phase of a crystal that repeats the film's middle in VASP (12 atoms): 119 s on 32 vCPUs (AMD EPYC)."]}